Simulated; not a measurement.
{"film": "amorphous TiO₂", "guest": "Sr", "charge": "+2", "method": "Plane-wave PAW DFT in our DFT code, at Γ, in fixed periodic cells with one added atom of the guest. Many starts were proposed by a learned potential, and r²SCAN found every structure here, with a cutoff of 330 eV, coarse grids and a held total spin. Energies are single points at those structures, with a free spin and the program's search for lower electronic states, in r²SCAN, r²SCAN+rVV10 and PBEsol at 570 eV, and in HSE06 and DD-PBE0 at 510 eV. (The cutoffs are smooth, and the program's warnings quote their upper ends, 10% higher.) Another method may prefer another site, spin or path than r²SCAN's. DD-PBE0 is PBE0 with 1/ε∞ of exact exchange, here 0.18. A full shell with a wide gap was tested for a magnetic state only in r²SCAN. There is no spin–orbit coupling, and no thermal or zero-point term. A cell's highest filled and lowest empty Kohn–Sham levels are given where they lie at the guest, shifted for its images, which can put them outside the gap.", "cells": "The film is modelled by 6 periodic cells, with no surface, which were chosen from 8 for a low energy and a wide gap. First the learned potential PET-MAD-S 1.6 quenched them from the melt at a median rate of about 50 K/ps, with springs to keep hot anions from pairing. r²SCAN, in an earlier build of our DFT code, then aged each by keeping whichever of over 100 local disturbances lowered it, and r²SCAN+rVV10 relaxed it to zero stress. This record uses 3 of them.", "check_against_measurements": "This film and charge haven't been checked. In the method's main check, which it missed, singly charged ions' barriers in SiO₂ and As₂Se₃ were about a quarter too low. Six looser comparisons were from 56% too low to 31% too high, and four disputed or doubtful measurements were missed by factors of 2 to 9.", "known_errors": "Cells' barriers scatter by a median 21% of their mean. A missed chain leaves a barrier too high, and a missed site too low. Searched twice as hard from another seed, 11 barriers under 2.8 eV moved by a mean of 7% (37% at worst). Higher ones are usually too high: 11 moved by a mean of 12% (39% at worst), mostly downwards. The RPA, at r²SCAN's structures, differed from 113 full shells' barriers by a mean of 4%, and VASP's r²SCAN from 14 barriers by 1%. In cells four times as large, 9 barriers at charge +1 moved by a mean of 1.4%, and 3 other saddles weren't found again. Real films have rarer and deeper traps, and other defects, than a few small cells do.", "film_alone": {"atoms_in_a_cell": {"O": 72, "Ti": 36}, "density_g_per_cm3": 3.83, "r²SCAN_permittivity_at_Γ_as_a_median_of_three_cells": {"static": 33.0, "optical": 5.44}, "gap_at_Γ_eV": {"r²SCAN": 3.01, "r²SCAN+rVV10": 3.01, "PBEsol": 2.63, "HSE06": 4.2, "DD-PBE0": 4.3}}, "definitions": "A cell's barrier is the highest top on the lowest chain of hops found that takes the guest from its lowest site to a site at least 10 Å away, and counts from the lowest site. The search, in r²SCAN, pulled the guest from the low sites in many directions, ran elastic bands between some of them, converged the saddles that mattered, and relaxed to both sides of each. The other methods were run only at the first site and r²SCAN's one or two highest tops, so they can miss their own highest. It's that atom's own barrier, with no field and no other defect. The charge is the whole cell's, and the barrier has no correction for its images. The film's strain energy is that of its atoms as they stand, with the guest taken away, over the untouched film. Its lasting change compares the last site with the first, each emptied and relaxed. Two of the film's atoms count as bonded up to 0.33 Å over their covalent radii's sum, unless both are Si, Ge, B or P and they share two or more N, O or C neighbours. A bond is listed as broken or made only if their distance also changes by over 0.5 Å, and a metal's contacts with metals, Si or Ge aren't listed.", "this_charge's_mean_energy_over_the_stablest_at_mid-gap_eV": {"r²SCAN": 0.0, "HSE06": 0.0}, "mean_barrier_eV": {"r²SCAN": 3.57, "r²SCAN+rVV10": 3.58, "PBEsol": 3.22, "HSE06": 3.59, "DD-PBE0": 3.54}, "methods_spread_percent_of_r²SCAN's": 10, "methods_agree_on_the_cells'_order": true, "rates": {"about": "log₁₀ of the rate a second of such a move, from each method's mean barrier, with an assumed prefactor of 10¹³ a second, no field, and the film and the charge unchanged. An error of 0.2 eV is 1.5 powers of ten at 400 °C.", "100 °C": {"r²SCAN": -35.2, "r²SCAN+rVV10": -35.4, "PBEsol": -30.5, "HSE06": -35.5, "DD-PBE0": -34.8, "r²SCAN's_slowest_and_fastest_cells": [-46.1, -19.6]}, "400 °C": {"r²SCAN": -13.7, "r²SCAN+rVV10": -13.8, "PBEsol": -11.1, "HSE06": -13.9, "DD-PBE0": -13.5, "r²SCAN's_slowest_and_fastest_cells": [-19.8, -5.1]}}, "by_cell": {"cell 1": {"search": "5 paths that a learned potential proposed, 210 pulls and 10 bands met 100 sites and 34 converged saddles, in 11,064 force calls, of which the last 4,755 gained little or nothing.", "barrier_eV": {"r²SCAN": 4.38, "r²SCAN+rVV10": 4.39, "PBEsol": 3.86, "HSE06": 4.32, "DD-PBE0": 4.28}, "r²SCAN": {"lowest_site": {"film's_bonds_changed": "none", "neighbours_Å": "O 2.38, O 2.42, O 2.50, O 2.59, O 2.65, O 2.85, O 2.95, O 3.02", "guest's_Bader_charge_e": 1.68, "cell's_moment_μB": 0, "film's_strain_energy_eV": 1.12, "atoms_within_3.6_Å_of_the_guest_xyz": "O -0.54 -0.78 -2.18; O 0.72 -1.48 1.77; O 2.07 1.40 -0.10; O -0.26 2.41 0.91; O -2.57 0.60 0.23; O -1.73 -1.05 2.00; O -1.32 2.10 -1.61; O 1.07 0.86 2.69; Ti -0.10 -0.74 3.27; Ti -2.18 2.59 0.04; O 2.91 -0.54 -1.66; Ti 1.23 3.18 0.33; Ti -1.40 0.67 -3.10"}, "highest_top": {"distance_from_the_lowest_site_Å": 9.4, "film's_bonds_changed_since_then": {"broken": {"Ti–O": 6}, "made": {"Ti–O": 1}}, "neighbours_Å": "O 2.26, O 2.27, O 2.36, O 2.43, O 2.50, O 2.54, O 2.60, O 2.72", "guest's_Bader_charge_e": 1.54, "cell's_moment_μB": 0, "film's_strain_energy_eV": 3.48, "atoms_within_3.6_Å_of_the_guest_xyz": "O 2.01 -0.31 1.00; O -1.92 -0.64 -1.04; O -1.43 1.86 -0.17; O -0.62 -2.17 0.90; O 1.72 -0.48 -1.75; O 0.01 1.36 2.15; O 1.20 2.31 0.02; O -2.30 -0.19 1.45; Ti 1.79 1.66 1.62; Ti -2.39 -1.83 0.32; Ti -2.02 1.65 1.65; Ti 0.00 2.88 -1.30; Ti 1.01 -2.99 0.49; Ti 0.66 -1.60 -2.71; Ti -2.57 0.90 -1.72; O 0.27 -2.88 -1.42; O -0.60 -0.47 -3.15; Ti 3.18 -0.65 -0.30; O 0.81 1.88 -2.57"}, "hops": [{"top_eV": 4.19, "neighbours_at_the_top_Å": "O 2.31, O 2.35, O 2.36, O 2.44, O 2.48, O 2.52, O 2.98", "next_site_eV": 1.02, "neighbours_there_Å": "O 2.36, O 2.38, O 2.41, O 2.55, O 2.55, O 2.66, O 2.77, O 2.87, O 2.98, O 3.02", "guest_moves_Å": 5.6, "film's_largest_move_Å": 1.4, "lesser_sites_passed": 2}, {"top_eV": 1.47, "top_is": "the highest point of a pull or a band, as no saddle converged", "neighbours_at_the_top_Å": "O 2.34, O 2.42, O 2.45, O 2.48, O 2.53, O 2.64, O 2.71, O 2.79, O 2.96", "next_site_eV": 1.06, "neighbours_there_Å": "O 2.34, O 2.36, O 2.48, O 2.49, O 2.50, O 2.64, O 2.65, O 2.70, O 2.85", "guest_moves_Å": 0.3, "film's_largest_move_Å": 1.4}, {"top_eV": 3.98, "neighbours_at_the_top_Å": "O 2.25, O 2.34, O 2.38, O 2.48, O 2.51, O 2.52, O 3.04", "next_site_eV": 1.44, "neighbours_there_Å": "O 2.28, O 2.41, O 2.45, O 2.49, O 2.50, O 2.55, O 2.62", "guest_moves_Å": 3.2, "film's_largest_move_Å": 2.7}, {"top_eV": 3.77, "neighbours_at_the_top_Å": "O 2.36, O 2.42, O 2.43, O 2.56, O 2.68, O 2.74, O 2.75, O 2.76, O 3.06, O 3.13", "next_site_eV": 2.16, "neighbours_there_Å": "O 2.38, O 2.40, O 2.44, O 2.46, O 2.47, O 2.66, O 2.79, O 2.85, O 2.90, O 3.10", "guest_moves_Å": 2.5, "film's_largest_move_Å": 2.6, "lesser_sites_passed": 3}, {"top_eV": 2.42, "neighbours_at_the_top_Å": "O 2.39, O 2.39, O 2.46, O 2.46, O 2.49, O 2.65, O 2.73, O 2.89, O 2.89", "next_site_eV": 2.0, "neighbours_there_Å": "O 2.39, O 2.42, O 2.46, O 2.47, O 2.49, O 2.66, O 2.73, O 2.79, O 2.81", "guest_moves_Å": 0.1, "film's_largest_move_Å": 1.1}, {"top_eV": 4.38, "neighbours_at_the_top_Å": "O 2.26, O 2.27, O 2.36, O 2.43, O 2.50, O 2.54, O 2.60, O 2.72", "next_site_eV": 3.72, "neighbours_there_Å": "O 2.27, O 2.35, O 2.47, O 2.48, O 2.57, O 2.62, O 2.65, O 2.94, O 3.07, O 3.07", "guest_moves_Å": 3.7, "film's_largest_move_Å": 1.0, "lesser_sites_passed": 1}], "film's_bonds_changed_at_the_end": {"broken": {"Ti–O": 10}, "made": {"Ti–O": 9}}, "lasting_change_in_the_film_eV": 0.42}}, "cell 2": {"search": "13 paths that a learned potential proposed, 510 pulls and 25 bands met 140 sites and 59 converged saddles, in 16,039 force calls, of which the last 3,699 gained little or nothing.", "barrier_eV": {"r²SCAN": 2.41, "r²SCAN+rVV10": 2.4, "PBEsol": 2.15, "HSE06": 2.46, "DD-PBE0": 2.42}, "r²SCAN": {"lowest_site": {"film's_bonds_changed": {"broken": {"Ti–O": 2}, "made": {"Ti–O": 1}}, "neighbours_Å": "O 2.50, O 2.58, O 2.59, O 2.61, O 2.69, O 2.77, O 2.78, O 2.88", "guest's_Bader_charge_e": 1.67, "cell's_moment_μB": 0, "film's_strain_energy_eV": 1.28, "atoms_within_3.6_Å_of_the_guest_xyz": "O 1.80 0.96 -1.44; O 2.41 -0.35 0.85; O 0.62 -0.04 2.52; O -1.42 -2.19 -0.05; O -0.38 -1.21 -2.37; O -2.61 -0.11 -0.94; O -1.74 1.41 1.65; O 1.53 2.10 1.25; Ti -1.00 0.30 3.03; O -2.13 -1.08 2.17; Ti -3.13 -1.03 0.55; Ti 2.21 2.53 -0.57; O 2.40 -1.58 -1.86; Ti -2.15 -0.51 -2.65; Ti 3.37 -0.18 -0.80; Ti -0.90 -3.09 -1.44; Ti 2.42 0.87 2.46"}, "highest_top": {"distance_from_the_lowest_site_Å": 4.3, "film's_bonds_changed_since_then": {"broken": {"Ti–O": 9}, "made": {"Ti–O": 9}}, "neighbours_Å": "O 2.33, O 2.38, O 2.40, O 2.42, O 2.53, O 2.60, O 3.16", "guest's_Bader_charge_e": 1.64, "cell's_moment_μB": 0, "film's_strain_energy_eV": 3.31, "atoms_within_3.6_Å_of_the_guest_xyz": "O 2.20 -0.10 -0.74; O -0.31 -0.31 2.34; O -2.29 -0.55 0.42; O 0.39 1.76 -1.62; O 1.56 1.40 1.42; O -1.26 -0.18 -2.27; Ti -1.93 -1.20 2.09; O 2.30 -1.66 1.39; Ti -2.92 0.27 -1.20; Ti 2.29 1.57 -1.53; O -2.57 1.93 -0.34; Ti 2.64 0.11 2.13"}, "hops": [{"top_eV": 0.85, "neighbours_at_the_top_Å": "O 2.44, O 2.45, O 2.52, O 2.59, O 2.95, O 3.00, O 3.08, O 3.14", "next_site_eV": 0.59, "neighbours_there_Å": "O 2.47, O 2.52, O 2.56, O 2.58, O 2.68, O 2.95, O 2.98, O 3.20", "guest_moves_Å": 1.6, "film's_largest_move_Å": 1.2, "lesser_sites_passed": 4}, {"top_eV": 2.41, "neighbours_at_the_top_Å": "O 2.33, O 2.38, O 2.40, O 2.42, O 2.53, O 2.60, O 3.16", "next_site_eV": 0.49, "neighbours_there_Å": "O 2.38, O 2.44, O 2.45, O 2.45, O 2.51, O 2.52, O 2.55, O 2.73", "guest_moves_Å": 4.9, "film's_largest_move_Å": 1.3, "lesser_sites_passed": 2}, {"top_eV": 1.92, "neighbours_at_the_top_Å": "O 2.38, O 2.43, O 2.49, O 2.52, O 2.55, O 2.59, O 2.61, O 2.69", "next_site_eV": 0.53, "neighbours_there_Å": "O 2.37, O 2.42, O 2.47, O 2.50, O 2.52, O 2.58, O 2.61, O 2.72", "guest_moves_Å": 0.1, "film's_largest_move_Å": 2.3}, {"top_eV": 2.03, "neighbours_at_the_top_Å": "O 2.32, O 2.44, O 2.47, O 2.59, O 2.65, O 2.72", "next_site_eV": 1.48, "neighbours_there_Å": "O 2.40, O 2.44, O 2.50, O 2.53, O 2.59, O 2.65, O 2.83, O 2.83, O 2.94", "guest_moves_Å": 3.0, "film's_largest_move_Å": 0.6}, {"top_eV": 2.38, "neighbours_at_the_top_Å": "O 2.37, O 2.38, O 2.40, O 2.49, O 2.73, O 2.83, O 2.84, O 2.89", "next_site_eV": 1.38, "neighbours_there_Å": "O 2.33, O 2.33, O 2.48, O 2.55, O 2.59, O 2.62, O 2.76, O 2.83, O 3.19", "guest_moves_Å": 2.7, "film's_largest_move_Å": 0.8, "lesser_sites_passed": 1}, {"top_eV": 1.75, "neighbours_at_the_top_Å": "O 2.31, O 2.32, O 2.50, O 2.53, O 2.58, O 2.71, O 2.89, O 2.92, O 2.98", "next_site_eV": 1.46, "neighbours_there_Å": "O 2.30, O 2.37, O 2.44, O 2.59, O 2.68, O 2.71, O 2.73, O 3.10, O 3.15", "guest_moves_Å": 0.7, "film's_largest_move_Å": 1.3, "lesser_sites_passed": 1}], "film's_bonds_changed_at_the_end": {"broken": {"Ti–O": 9}, "made": {"Ti–O": 7}}, "lasting_change_in_the_film_eV": 0.6}}, "cell 3": {"search": "7 paths that a learned potential proposed, 202 pulls and 16 bands met 112 sites and 29 converged saddles, in 9,853 force calls, of which the last 4,843 gained little or nothing.", "barrier_eV": {"r²SCAN": 3.91, "r²SCAN+rVV10": 3.94, "PBEsol": 3.65, "HSE06": 3.99, "DD-PBE0": 3.91}, "r²SCAN": {"lowest_site": {"film's_bonds_changed": {"broken": {"Ti–O": 11}, "made": {"Ti–O": 12}}, "neighbours_Å": "O 2.43, O 2.46, O 2.51, O 2.51, O 2.52, O 2.55, O 2.77, O 3.09, O 3.10, O 3.19", "guest's_Bader_charge_e": 1.66, "cell's_moment_μB": 0, "film's_strain_energy_eV": 1.26, "atoms_within_3.6_Å_of_the_guest_xyz": "O 1.73 0.09 1.70; O -1.46 -0.49 1.92; O -1.65 1.79 0.59; O 1.41 1.83 -0.98; O 1.78 -1.64 -0.69; O -0.63 -1.38 -2.04; O -1.11 1.15 -2.27; O -3.02 -0.42 -0.52; O 0.38 -2.16 2.19; O 1.29 0.08 -2.91; Ti 1.20 -1.79 -2.47; O -1.26 -3.03 -0.31; Ti 0.52 1.97 -2.63; Ti -2.05 1.20 2.35; Ti -2.30 -0.20 -2.42"}, "highest_top": {"distance_from_the_lowest_site_Å": 3.8, "film's_bonds_changed_since_then": {"broken": {"Ti–O": 3}}, "neighbours_Å": "O 2.29, O 2.35, O 2.38, O 2.44, O 2.63, O 2.71, O 2.83, O 2.86", "guest's_Bader_charge_e": 1.58, "cell's_moment_μB": 0, "film's_strain_energy_eV": 2.73, "atoms_within_3.6_Å_of_the_guest_xyz": "O 1.25 1.90 0.30; O 2.02 -0.85 0.83; O -1.52 -1.34 1.24; O -2.14 0.61 -1.00; O 0.20 0.95 -2.45; O -1.27 -1.38 -1.95; Ti -2.52 -1.21 -0.34; O -1.51 2.13 1.09; O 2.20 -0.62 -1.72; Ti 1.97 1.31 -2.01; Ti 2.63 0.90 1.42; Ti -1.48 0.45 -2.81; Ti -0.04 3.22 0.85; Ti 2.69 -2.00 -0.50; O -0.86 3.21 -1.01; O -0.82 -3.38 0.05; Ti -0.73 -2.86 1.95; O 1.72 0.77 3.03"}, "hops": [{"top_eV": 3.04, "neighbours_at_the_top_Å": "O 2.23, O 2.23, O 2.33, O 2.65, O 2.73, O 3.08, O 3.14", "next_site_eV": 2.28, "neighbours_there_Å": "O 2.29, O 2.44, O 2.47, O 2.47, O 2.62, O 2.64, O 2.75, O 2.81, O 2.93", "guest_moves_Å": 2.8, "film's_largest_move_Å": 0.5}, {"top_eV": 3.91, "neighbours_at_the_top_Å": "O 2.29, O 2.35, O 2.38, O 2.44, O 2.63, O 2.71, O 2.83, O 2.86", "next_site_eV": 1.88, "neighbours_there_Å": "O 2.38, O 2.43, O 2.46, O 2.47, O 2.52, O 2.54, O 2.67, O 3.11, O 3.14", "guest_moves_Å": 5.0, "film's_largest_move_Å": 1.1, "lesser_sites_passed": 1}, {"top_eV": 3.6, "neighbours_at_the_top_Å": "O 2.35, O 2.37, O 2.41, O 2.50, O 2.52, O 2.63, O 2.71, O 3.19", "next_site_eV": 3.01, "neighbours_there_Å": "O 2.37, O 2.39, O 2.39, O 2.46, O 2.52, O 2.55, O 2.60, O 3.19", "guest_moves_Å": 2.3, "film's_largest_move_Å": 1.5, "lesser_sites_passed": 2}, {"top_eV": 3.8, "neighbours_at_the_top_Å": "O 2.32, O 2.36, O 2.38, O 2.61, O 2.82, O 3.03, O 3.04, O 3.07, O 3.13, O 3.20", "next_site_eV": 3.37, "neighbours_there_Å": "O 2.38, O 2.41, O 2.42, O 2.45, O 2.60, O 2.67, O 2.70, O 3.03", "guest_moves_Å": 2.2, "film's_largest_move_Å": 0.7, "lesser_sites_passed": 1}, {"top_eV": 3.64, "neighbours_at_the_top_Å": "O 2.39, O 2.39, O 2.41, O 2.45, O 2.62, O 2.65, O 2.65, O 2.65", "next_site_eV": 3.3, "neighbours_there_Å": "O 2.40, O 2.43, O 2.46, O 2.47, O 2.49, O 2.64, O 2.72, O 2.81", "guest_moves_Å": 0.7, "film's_largest_move_Å": 1.0}, {"top_eV": 3.86, "neighbours_at_the_top_Å": "O 2.41, O 2.45, O 2.46, O 2.49, O 2.56, O 2.77, O 2.83, O 2.87, O 3.06", "next_site_eV": 2.18, "neighbours_there_Å": "O 2.37, O 2.40, O 2.44, O 2.51, O 2.51, O 2.55, O 2.98, O 3.11", "guest_moves_Å": 3.8, "film's_largest_move_Å": 1.7, "lesser_sites_passed": 2}], "film's_bonds_changed_at_the_end": {"broken": {"Ti–O": 9}, "made": {"Ti–O": 8}}, "lasting_change_in_the_film_eV": 0.82}}}, "doubts": ["Some of these results are doubtful; see the notes after them."], "notes_on_the_results": {"doubts": ["In cell 2 the guest leaves the film damaged, so a lower way probably exists, which may be a collective one.", "In cell 3 the guest leaves the film damaged, so a lower way probably exists, which may be a collective one."]}, "run_times": ["further relaxations at one charge, in r²SCAN at the searches' cutoff, in our DFT code, 3 runs (109 atoms): 56 to 73 s each on one H100.", "a stretch of the search for hops, in r²SCAN at the searches' cutoff, in our DFT code, 7 runs (109 atoms): 314 to 697 s each on one H100.", "searches for saddles and their ends with a learned potential, and not DFT, 6 runs (109 atoms): 556 to 835 s each on one shared H100.", "saddles from proposed paths, in r²SCAN at the searches' cutoff, in our DFT code, 3 runs (109 atoms): 100 to 230 s each on one H100.", "single points in r²SCAN, with the search for lower states, in our DFT code, 12 runs (108 to 109 atoms): 186 to 805 s each on 8 vCPUs (AMD EPYC 9755).", "single points in r²SCAN, then r²SCAN+rVV10, then PBEsol, with the search for lower states, in our DFT code, 9 runs (109 atoms): 143 to 234 s each on 8 vCPUs (AMD EPYC 9755).", "single points in HSE06, then DD-PBE0, with the search for lower states, in our DFT code, 9 runs (109 atoms): 16 to 31 s each on one H100.", "relaxations of the film with the guest taken out, in r²SCAN at the searches' cutoff, in our DFT code, 3 runs (108 atoms): 356 to 520 s each on 4 vCPUs (AMD EPYC 9755).", "bands that could complete a lower chain, in r²SCAN at the searches' cutoff, in our DFT code (109 atoms): 39 s on one H100."]}